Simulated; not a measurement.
{"formula": "Tm2NiSn6", "space_group": "Cmmm", "property": "electric field gradients and quadrupole couplings", "method": {"name": "r²SCAN", "program": "our DFT code", "known_error": "In our tests on 74 crystals, 83 quadrupole couplings of various elements lay typically 10% from the measured ones, and within 25% four times in five, though small ones can be far off."}, "notes": ["The gradients are for atoms at rest. Vzz is the tensor's principal value of largest size. A coupling is the size of eQVzz/h, for the isotope's tabulated quadrupole moment Q (Stone, IAEA, INDC(NDS)-0833, 2021). A site's number counts its element's sites in the structure's order.", "Spin–orbit coupling is left out, which can move the gradients at and beside Sn. In our tests it moved some heavy elements' by next to nothing, and Bi's in Bi₂Se₃ by over half.", "The gradient at Ni is less sure than the known error says. In our repeats of gradients over 0.3 × 10²¹ V/m² that passed our other checks, our DFT code's and VASP's sizes differed by over a quarter at 17 of 48 sites of Ni and 12 of 44 of Ir, against 4% of all others.", "In our tests on five metals of lanthanides with 4f in the core, each relaxed in both codes, our DFT code's and VASP's gradients at atoms other than the lanthanide and Pt differed by up to a quarter, and small ones and their asymmetries by more.", "Any hyperfine field from the 4f moments of Tm is left out.", "The remaining notes are on the crystal's structure and ground state.", "Tm is calculated as trivalent, with its 4f electrons held in the core, so their moment and levels are left out. Its PAW file is pslibrary's, regenerated with an added f projector that was set by agreement with VASP.", "The ground state's values with spin–orbit coupling are our DFT code's without it, plus the changes that VASP finds in r²SCAN, since our DFT code can't add it with our PAW files that hold 4f electrons in the core."], "caution": "Some of these results are doubtful; see the notes after them.", "values": {"sites": {"Tm": {"Vzz_1e21_V_per_m2": null}, "Ni": {"Vzz_1e21_V_per_m2": -2.23, "asymmetry": 0.01, "Vzz_axis": "along b", "isotope": "61Ni", "quadrupole_coupling_size_MHz": 8.72, "highest_NQR_line_MHz": 4.36}, "Sn1": {"Vzz_1e21_V_per_m2": -6.07, "asymmetry": 0.89}, "Sn2": {"Vzz_1e21_V_per_m2": 6.89, "asymmetry": 0.83}, "Sn3": {"Vzz_1e21_V_per_m2": -16.2, "asymmetry": 0.92}}}, "structure": {"cell": {"a": 4.307, "b": 22.588, "c": 4.363}, "sites": [["Tm", "4i", 0, 0.1765, 0], ["Ni", "2c", 0.5, 0, 0.5], ["Sn", "4i", 0, 0.4309, 0], ["Sn", "4j", 0, 0.0699, 0.5], ["Sn", "4j", 0, 0.2942, 0.5]], "relaxed_in": "r²SCAN", "starting_structure": "a calculated one from the Materials Project"}, "ground_state": {"method": "r²SCAN", "program": "our DFT code", "energy_above_hull_meV_per_atom": 0, "magnetic_order_without_4f_moments": "none"}, "notes_on_the_results": {"notes": ["In 10²¹ V/m², Vzz comes out as +1.3 (asymmetry 0.75) at Tm. That isn't given as a value, since the 4f electrons are frozen as a round shell, which leaves out their own gradient.", "By Löwdin's projections, Ni's d orbitals hold 8.95 electrons, and dxy + dx²−y² − (dxz + dyz)/2 − dz² is −0.07, with z along the axis of Vzz. These counts move charge from anions to cations, so they compare only between sites with like neighbours, and to about 0.03 electron. A positive imbalance makes Vzz more positive, but uneven p orbitals, which aren't counted, often outweigh it.", "At Sn1, Sn2 and Sn3, a coarser mesh of k-points may change the gradient by up to a quarter, or by 0.04 × 10²¹ V/m² where it is small.", "Where the asymmetry is near 1, Vzz's sign and axis say little."]}, "run_times": {"this_property": ["Our DFT code, r²SCAN single point with electric field gradients, 2 runs (9 atoms): 18 s (880 k-points) and 34 s (1,980 k-points) on 16 vCPUs (AMD EPYC).", "Our DFT code, r²SCAN single point (9 atoms, 480 k-points): 41 s on 4 vCPUs (AMD EPYC).", "Together these used 17 vCPU-minutes."]}}